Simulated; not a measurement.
{"formula": "AlCr4Se8", "space_group": "F-43m", "property": "magnetocrystalline anisotropy and orbital moments", "method": {"name": "r²SCAN with spin–orbit coupling, by second variation with a local stand-in for r²SCAN's exchange–correlation kernel in the spins' response", "program": "dft", "known_error": "We haven't tested its orbital moments against measurements."}, "notes": ["These values belong to the calculated collinear order, which may well not be the real one, and another order would have others.", "Orbital moments are means over a site's atoms, within atomic spheres, in second variation, and positive where parallel to the atom's spin.", "The finest k-mesh has 125 points, with 157 empty bands and a smearing of 0.1 eV.", "An element's sites are numbered as they come in the structure.", "The remaining notes are on the crystal's structure and ground state.", "Without a U, r²SCAN can turn an insulating sulfide or selenide with moments into a metal, as r²SCAN did GaV₄S₈ in our tests, though most such metals had no gap in HSE06 either.", "r²SCAN can give a metal moments that are too large, or that the real one lacks, and can choose the wrong order."], "structure": {"cell": {"a": 10.41}, "sites": [["Al", "4a", 0, 0, 0], ["Cr", "16e", 0.3824, 0.3824, 0.3824], ["Se", "16e", 0.1334, 0.1334, 0.1334], ["Se", "16e", 0.6201, 0.6201, 0.6201]], "relaxed_in": "r²SCAN", "starting_structure": "a calculated one, made by putting other elements into a structure from the Materials Project or the Crystallography Open Database and relaxing it with the learned potential PET-OMat"}, "values": {"anisotropy_constant_MJ_per_m3": null, "spin_magnetisation_T": 0.45, "orbital_moments_μB": {"spins along a": {"Al": 0.003, "Cr": -0.017, "Se1": 0.01, "Se2": 0.017}}}, "ground_state": {"method": "r²SCAN", "program": "dft", "energy_above_hull_meV_per_atom": 11, "magnetic_order": "ferromagnetic"}, "notes_on_the_results": {"notes": ["Spin–orbit coupling is added to the collinear state by second variation. In r²SCAN the spin moments within atomic spheres are Cr 2.85, Se1 −0.11, Se2 −0.19 μB.", "The crystal and its order are cubic, so to second order in the coupling no direction is favoured. The fourth-order constant that is left isn't calculated. In a metal it is usually some hundredths of a MJ/m³, but can be much more where an atom has a large orbital moment.", "The remaining notes are on the crystal's structure and ground state.", "The ground state's Fermi level lies about 0.1 eV below a gap of about 0.7 eV, with 1 hole between them for every 13 atoms."]}, "run_times": {"this_property": ["r²SCAN single point with force-theorem magnetic anisotropy (13 atoms, 5×5×5 k-mesh, spin-polarised): 2.5 min on 4 vCPUs (AMD EPYC)."]}}